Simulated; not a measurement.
{"property": "binding energies and charge levels of a defect pair", "host": "zinc-blende BAs", "formula": "BAs", "space_group": "F-43m", "defect": "As on a site of B next to As on a site of B", "symbol": "As_B–As_B", "method": "The defects' values and the gaps are calculated by DFT, and not measured. The main ones are the hybrid HSE06's, with r²SCAN's beside them where those were obtained. The program is the DFT code, a plane-wave PAW code, at 420 eV, with one mean-value k-point in each supercell. In every functional the cell is held at r²SCAN's lattice, and the host's sites and the distances between them are r²SCAN's. At each charge r²SCAN relaxed many starts in the small cell (sites, bonds made or broken, spins and random moves), and the best of those in the main cell. HSE06 then relaxed the best few at the charges that might be stable, with further starts where a carrier might settle on one atom. In the main cell the lowest states' energies add r²SCAN's change from that k-point to a 2×2×2 mesh. Charged cells have Kumagai and Oba's correction (Phys. Rev. B 89, 195205), by our own code, with the static permittivity. Band edges are the perfect crystal's in the same functional, a hybrid's from a coarse mesh plus r²SCAN's change to a fine one, and they aren't shifted to the measured gap. As a check of the size, r²SCAN's lowest structures were relaxed again in the large cell. There is no spin–orbit coupling, dispersion term or vibrational energy. Each run's spin is collinear and fixed. Open shells with no net spin were tried only on dangling bonds in a covalent crystal, or where some moments had turned over by themselves. Holes on separate anions were mostly tried only with parallel spins, so their net spin is undecided.", "known_error": "Against 60 measured levels of pairs, most of them in Si and none a deep one in an oxide, this method's HSE06 missed by 0.09 eV on average and by at most 0.42, so close levels or spins may be in the wrong order, and 14 of the 60 came out metastable or at or beyond a band's edge. Against 18 measured binding energies HSE06 missed by 0.21 eV on average and by at most 0.74, nearly always binding too strongly. Other functionals' values weren't checked against measurements. Levels in wide-gap oxides and nitrides are probably less sure, since they move with the share of exact exchange. The large cell moved about 95% of r²SCAN's levels and bindings by 0.09 eV or less, though it tends to move a layered host's further. Searching 61 defects again, with three times the random moves, found a lower state in HSE06 for 5 of them, by 0.2 to 0.5 eV, and at 7 of 183 stable charges.", "definitions": "The two parts are nearest neighbours of their kinds of site, and an interstitial lies beside its partner or on an atom beside it. A binding energy is the separate parts' energy less the pair's, so it's positive where they attract. At a fixed charge the parts share it in the cheapest way that their counted states allow, which may leave a hole (h⁺) or an electron (e⁻) to the crystal. At a given Fermi level each has its own stable charge, and electrons come and go at that level. A neutral defect is the lowest of its neutral state and its charged ones with their carriers given to the crystal, at the band's edge or self-trapped. Each charge has the lowest sites, shape and spin that were found for it, so a level may join states on unlike sites. Levels are thermodynamic. Stable charges, structures and unlabelled values are HSE06's. A level at or just beyond an edge is of a localised state, and may lie inside the real gap, above all where HSE06's is too narrow. Another functional's values are for the same charges, from its own valence band, and may lie outside its own gap. They're left out where no such state was obtained in it, or its lowest isn't counted. A state isn't counted if a carrier has over 30% of its weight spread on the far half of the atoms, so shallow, hydrogen-like levels are missing, and such a donor or acceptor shows as charged across the gap. Nor is one in which the host breaks down at an extreme charge, by joining its anions with more holes than the parts bring or by further atoms leaving their sites, though most that have a milder charge's shape do count, as do most pairs with v_O at +2. Such states weren't searched in full. A state's energy is its cell's less the perfect cell's, with its electrons exchanged at the valence band's top and no reservoir for its atoms. Its nearest atoms are in Å from its middle. An atom's moment is the spin in its share of the cell, which can be a neighbour's dangling bond's. A small v is a vacancy.", "notes_with_values_in_HSE06_unless_they_name_another_method": ["Some of these results are doubtful; see the notes after them."], "band_gap_eV": {"HSE06": 1.83, "r2SCAN": 1.38}, "binding_energies": {"at_fixed_charge": [{"reaction": "As_B(+1) + As_B(+2) → As_B–As_B(+3)", "binding_eV": {"HSE06": -0.77, "r2SCAN": -0.74, "r2SCAN_in_the_large_cell": -0.71}}, {"reaction": "As_B(+1) + As_B(+1) → As_B–As_B(+2)", "binding_eV": {"HSE06": -0.3, "r2SCAN": -0.31, "r2SCAN_in_the_large_cell": -0.27}}, {"reaction": "As_B(0) + As_B(+1) → As_B–As_B(+1)", "binding_eV": {"HSE06": 0.27, "r2SCAN": 0.21, "r2SCAN_in_the_large_cell": 0.23}}, {"reaction": "As_B(0) + As_B(0) → As_B–As_B(0)", "binding_eV": {"HSE06": 0.57, "r2SCAN": 0.44, "r2SCAN_in_the_large_cell": 0.44}}], "by_fermi_level_in_HSE06": [{"fermi_level": "the valence band's top", "reaction": "As_B(+2) + As_B(+2) + e⁻ → As_B–As_B(+3)", "binding_eV": {"HSE06": -1.6}}, {"fermi_level": "mid-gap", "reaction": "As_B(+1) + As_B(+1) + e⁻ → As_B–As_B(+1)", "binding_eV": {"HSE06": -0.11}}, {"fermi_level": "the conduction band's bottom", "reaction": "As_B(0) + As_B(0) → As_B–As_B(0)", "binding_eV": {"HSE06": 0.57}}], "between_neutral_defects_in_HSE06": {"binding_eV": {"HSE06": 0.57}, "with_their_carriers_in_the_crystal": []}}, "stable_charges_in_HSE06": [3, 2, 1, 0], "charge_transition_levels": [{"transition": "(+3/+2)", "above_valence_band_eV": {"HSE06": 0.37, "r2SCAN": 0.04, "r2SCAN_in_the_large_cell": 0.01}, "below_conduction_band_in_HSE06_eV": 1.46}, {"transition": "(+2/+1)", "above_valence_band_eV": {"HSE06": 0.72, "r2SCAN": 0.42, "r2SCAN_in_the_large_cell": 0.41}, "below_conduction_band_in_HSE06_eV": 1.11}, {"transition": "(+1/0)", "above_valence_band_eV": {"HSE06": 1.0, "r2SCAN": 0.71, "r2SCAN_in_the_large_cell": 0.7}, "below_conduction_band_in_HSE06_eV": 0.83}], "levels_at_or_just_beyond_an_edge_in_HSE06": [{"transition": "(0/-1)", "above_valence_band_eV": {"HSE06": 1.91, "r2SCAN": 1.53, "r2SCAN_in_the_large_cell": 1.49}, "below_conduction_band_in_HSE06_eV": -0.08}], "parts_alone": {"As_B": {"stable_charges_in_HSE06": [2, 1, 0], "charge_transition_levels": [{"transition": "(+2/+1)", "above_valence_band_eV": {"HSE06": 0.83, "r2SCAN": 0.47, "r2SCAN_in_the_large_cell": 0.46}, "below_conduction_band_in_HSE06_eV": 1.0}, {"transition": "(+1/0)", "above_valence_band_eV": {"HSE06": 1.3, "r2SCAN": 0.94, "r2SCAN_in_the_large_cell": 0.91}, "below_conduction_band_in_HSE06_eV": 0.53}]}}, "states": [{"method": "HSE06, with r²SCAN's change to the finer mesh in its energy", "charge": 4, "stable_for_fermi_levels_eV": null, "net_spin_μB": 0, "structure": "One As lies on a 4-fold site of B, with 4 As at 2.35 to 2.36 Å. One As lies on a 4-fold site of B, with 4 As at 2.35 to 2.36 Å. Those two atoms are 3.50 Å apart.", "energy_eV": {"HSE06": -9396.683}, "of_which_Kumagai_Oba_correction_eV": 2.841}, {"method": "HSE06, with r²SCAN's change to the finer mesh in its energy", "charge": 3, "stable_for_fermi_levels_eV": [0.0, 0.37], "net_spin_μB": 1, "structure": "One As lies on a 4-fold site of B, with 4 As at 2.36 to 2.39 Å. One As lies on a 4-fold site of B, with 4 As at 2.36 to 2.38 Å. Those two atoms are 3.39 Å apart. Its largest moments, in μB, are 0.21 on As.", "energy_eV": {"HSE06": -9396.783}, "of_which_Kumagai_Oba_correction_eV": 1.716, "nearest_atoms": ["As -1.20 0.02 1.20", "As 1.20 -0.02 -1.20", "As 2.55 -1.39 -2.55", "As -2.55 -1.37 2.55", "As 0.00 -1.67 0.00", "As 2.56 1.36 0.18", "As -0.18 1.36 -2.56", "As 0.16 1.37 2.60", "As -2.60 1.38 -0.16"]}, {"method": "HSE06, with r²SCAN's change to the finer mesh in its energy", "charge": 2, "stable_for_fermi_levels_eV": [0.37, 0.72], "net_spin_μB": 0, "structure": "One As lies on a 4-fold site of B, with 4 As at 2.39 to 2.44 Å. One As lies on a 4-fold site of B, with 4 As at 2.36 to 2.39 Å. Those two atoms are 3.26 Å apart.", "energy_eV": {"HSE06": -9396.417}, "of_which_Kumagai_Oba_correction_eV": 0.868, "nearest_atoms": ["As -1.15 0.07 1.15", "As 1.15 -0.07 -1.15", "As 2.52 -1.42 -2.52", "As -0.02 -1.77 0.02", "As -0.23 1.35 -2.48", "As -2.53 -1.31 2.53", "As 2.48 1.35 0.23", "As -2.68 1.40 -0.12", "As 0.12 1.40 2.68"], "next_state_found": {"method": "HSE06, with r²SCAN's change to the finer mesh in its energy", "higher_by_eV": {"HSE06": 0.08}, "net_spin_μB": 2, "structure": "One As lies on a 4-fold site of B, with 4 As at 2.38 to 2.41 Å. One As lies on a 4-fold site of B, with 5 As at 2.38 to 3.07 Å. Those two atoms are 3.07 Å apart. Its largest moments, in μB, are 0.44 on As, 0.16 on As, 0.15 on As, 0.13 on As, 0.13 on As and 0.12 on As."}}, {"method": "HSE06, with r²SCAN's change to the finer mesh in its energy", "charge": 1, "stable_for_fermi_levels_eV": [0.72, 1.0], "net_spin_μB": 1, "structure": "One As lies 0.37 Å from a 4-fold site of B, with 5 As at 2.37 to 2.74 Å. One As lies 0.31 Å from a 4-fold site of B, with 5 As at 2.37 to 2.74 Å. Those two atoms are 2.74 Å apart. Its largest moments, in μB, are 0.28 on As, 0.10 on As and 0.10 on As.", "energy_eV": {"HSE06": -9395.696}, "of_which_Kumagai_Oba_correction_eV": 0.291, "nearest_atoms": ["As 0.04 -0.97 0.97", "As -0.04 0.97 -0.97", "As 1.31 -2.63 -0.15", "As 1.31 0.15 2.63", "As 1.29 2.56 0.18", "As 1.29 -0.18 -2.56", "As -2.00 -0.05 0.05", "As -1.37 2.45 -2.45", "As -1.32 -2.44 2.44"]}, {"method": "HSE06, with r²SCAN's change to the finer mesh in its energy", "charge": 0, "stable_for_fermi_levels_eV": [1.0, 1.83], "net_spin_μB": 0, "structure": "One As lies 0.40 Å from a 4-fold site of B, with 5 As at 2.36 to 2.63 Å. One As lies 0.41 Å from a 4-fold site of B, with 5 As at 2.39 to 2.64 Å. Those two atoms are 2.63 Å apart. Of the host's other atoms, these have drawn together: As–As from 3.38 to 2.75 Å and As–As from 3.38 to 2.75 Å.", "energy_eV": {"HSE06": -9394.697}, "of_which_Kumagai_Oba_correction_eV": 0, "nearest_atoms": ["As 0.11 -0.93 0.93", "As -0.11 0.93 -0.93", "As 1.34 0.20 2.59", "As 1.34 -2.59 -0.20", "As -2.10 -0.30 0.30", "As 1.28 -0.12 -2.57", "As 1.28 2.57 0.12", "As -1.33 2.47 -2.48", "As -1.33 -2.41 2.41"], "next_state_found": {"method": "HSE06, with r²SCAN's change to the finer mesh in its energy", "higher_by_eV": {"HSE06": 0.03}, "net_spin_μB": 0, "structure": "One As lies 0.36 Å from a 4-fold site of B, with 5 As at 2.38 to 2.66 Å. One As lies 0.38 Å from a 4-fold site of B, with 5 As at 2.40 to 2.66 Å. Those two atoms are 2.66 Å apart."}}, {"method": "HSE06, with r²SCAN's change to the finer mesh in its energy", "charge": -1, "stable_for_fermi_levels_eV": null, "net_spin_μB": 1, "structure": "One As lies 0.46 Å from a 4-fold site of B, with 5 As at 2.39 to 2.62 Å. One As lies 0.38 Å from a 4-fold site of B, with 5 As at 2.38 to 2.62 Å. Those two atoms are 2.62 Å apart. Of the host's other atoms, these have drawn together: As–As from 3.38 to 2.77 Å and As–As from 3.38 to 2.77 Å. No atom near it has a moment of 0.1 μB.", "energy_eV": {"HSE06": -9392.79}, "of_which_Kumagai_Oba_correction_eV": -0.028}, {"method": "HSE06, with r²SCAN's change to the finer mesh in its energy", "charge": -2, "stable_for_fermi_levels_eV": null, "net_spin_μB": 0, "structure": "One As lies 0.39 Å from a 4-fold site of B, with 5 As at 2.39 to 2.61 Å. One As lies 0.54 Å from a 4-fold site of B, with 5 As at 2.39 to 2.65 Å. Those two atoms are 2.61 Å apart. Of the host's other atoms, these have drawn together: As–As from 3.38 to 2.79 Å and As–As from 3.38 to 2.79 Å.", "energy_eV": {"HSE06": -9390.618}, "of_which_Kumagai_Oba_correction_eV": 0.183}], "search": {"charges_tried": [-2, -1, 0, 1, 2, 3, 4, 5, 6], "r2SCAN_relaxations_in_the_small_cell": 330, "r2SCAN_relaxations_in_the_main_cell": 29, "HSE06_relaxations": 15}, "host_crystal": {"lattice": "relaxed in r²SCAN", "primitive_cell_Å": ["2.3919 -2.3919 0.0000", "-2.3919 0.0000 -2.3919", "2.3919 2.3919 0.0000"], "atoms_Å": ["B 0.0000 0.0000 0.0000", "As 1.1960 -1.1960 -1.1960"], "static_permittivity_in_r2SCAN_xx_yy_zz": [9.4, 9.4, 9.4], "supercells": {"small": {"atoms": 64, "nearest_image_Å": 9.6}, "main": {"atoms": 216, "nearest_image_Å": 14.4, "matrix": [[-3, 0, 3], [-3, 0, -3], [-3, -6, -3]], "k_point": [0.23, -0.23, -0.25]}, "large": {"atoms": 512, "nearest_image_Å": 19.1}}}, "notes_on_the_results": {"notes_with_values_in_HSE06_unless_they_name_another_method": ["As_B–As_B(+2) has another spin within 0.1 eV, so its spin is undecided."]}, "run_times": ["search of many r²SCAN relaxations, four at a time, in the small cell, 11 runs (64 atoms): 398 to 1,431 s each on 16 vCPUs (AMD EPYC).", "r²SCAN relaxation, in the main cell, 31 runs: 4 to 9 s each on one H100.", "HSE06 band edges, in the primitive cell (2 atoms): 8 s on 32 vCPUs (AMD EPYC).", "r²SCAN band edges, in the primitive cell, 2 runs (2 atoms): 6 to 22 s each on 32 vCPUs (AMD EPYC).", "HSE06 relaxation, in the main cell, 16 runs: 8 to 30 s each on one H100.", "r²SCAN single point, in the main cell on 2×2×2 k-points, 22 runs: 6 to 10 s each on one H100.", "r²SCAN single point, in the main cell, 9 runs: 4 to 5 s each on one H100.", "r²SCAN relaxation, in the large cell, 7 runs: 9 to 24 s each on one H100."]}